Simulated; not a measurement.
{"formula": "RbNaLi6Si2O8", "space_group": "C2/m", "property": "electric field gradients and quadrupole couplings", "method": {"name": "r²SCAN", "program": "dft", "known_error": "In our tests on 74 crystals, 83 quadrupole couplings of various elements lay typically 10% from the measured ones, and within 25% four times in five, though small ones can be far off."}, "notes": ["The gradients are for atoms at rest. Vzz is the tensor's principal value of largest size. A coupling is the size of eQVzz/h, for the isotope's tabulated quadrupole moment Q (Stone, IAEA, INDC(NDS)-0833, 2021). A site's number counts its element's sites in the structure's order.", "The remaining notes are on the crystal's structure and ground state.", "The gap in r²SCAN is typically 20 to 30% too narrow, by our tests."], "caution": "Some of these results are doubtful; see the notes after them.", "structure": {"cell": {"a": 15.65, "b": 6.291, "c": 7.775, "beta": 90.53}, "sites": [["Rb", "4i", 0.2447, 0, 0.4693], ["Na", "4g", 0, 0.252, 0], ["Li", "4i", 0.0671, 0, 0.2839], ["Li", "4i", 0.3587, 0, 0.1345], ["Li", "8j", 0.0715, 0.2534, 0.6276], ["Li", "8j", 0.1866, 0.2574, 0.1385], ["Si", "4i", 0.1461, 0, 0.8599], ["Si", "4i", 0.4293, 0, 0.7081], ["O", "4i", 0.0522, 0, 0.7633], ["O", "4i", 0.1313, 0, 0.0683], ["O", "4i", 0.3839, 0, 0.8979], ["O", "4i", 0.4674, 0, 0.2576], ["O", "8j", 0.1004, 0.281, 0.3902], ["O", "8j", 0.1948, 0.219, 0.8018]], "relaxed_in": "r²SCAN", "starting_structure": "a calculated one from the Materials Project"}, "values": {"sites": {"Rb": {"Vzz_1e21_V_per_m2": 2.42, "asymmetry": 0.45, "isotope": "87Rb", "quadrupole_coupling_size_MHz": 7.8, "highest_NQR_line_MHz": 4.03}, "Na": {"Vzz_1e21_V_per_m2": -0.23, "asymmetry": 0.14, "Vzz_axis": "along b", "isotope": "23Na", "quadrupole_coupling_size_MHz": 0.589, "highest_NQR_line_MHz": 0.295}, "Li1": {"Vzz_1e21_V_per_m2": -0.085, "asymmetry": 0.9, "isotope": "7Li", "quadrupole_coupling_size_MHz": 0.083, "highest_NQR_line_MHz": 0.047}, "Li2": {"Vzz_1e21_V_per_m2": -0.067, "asymmetry": 0.59, "isotope": "7Li", "quadrupole_coupling_size_MHz": 0.065, "highest_NQR_line_MHz": 0.034}, "Li3": {"Vzz_1e21_V_per_m2": 0.31, "asymmetry": 0.42, "isotope": "7Li", "quadrupole_coupling_size_MHz": 0.303, "highest_NQR_line_MHz": 0.156}, "Li4": {"Vzz_1e21_V_per_m2": 0.32, "asymmetry": 0.36, "isotope": "7Li", "quadrupole_coupling_size_MHz": 0.313, "highest_NQR_line_MHz": 0.16}, "Si1": {"Vzz_1e21_V_per_m2": -0.86, "asymmetry": 0.97}, "Si2": {"Vzz_1e21_V_per_m2": 0.92, "asymmetry": 0.81}, "O1": {"Vzz_1e21_V_per_m2": 4.0, "asymmetry": 0.43, "isotope": "17O", "quadrupole_coupling_size_MHz": 2.48, "highest_NQR_line_MHz": 0.719}, "O2": {"Vzz_1e21_V_per_m2": 4.33, "asymmetry": 0.33, "isotope": "17O", "quadrupole_coupling_size_MHz": 2.68, "highest_NQR_line_MHz": 0.788}, "O3": {"Vzz_1e21_V_per_m2": 4.24, "asymmetry": 0.17, "isotope": "17O", "quadrupole_coupling_size_MHz": 2.63, "highest_NQR_line_MHz": 0.783}, "O4": {"Vzz_1e21_V_per_m2": 4.55, "asymmetry": 0.1, "isotope": "17O", "quadrupole_coupling_size_MHz": 2.82, "highest_NQR_line_MHz": 0.843}, "O5": {"Vzz_1e21_V_per_m2": 4.29, "asymmetry": 0.2, "isotope": "17O", "quadrupole_coupling_size_MHz": 2.65, "highest_NQR_line_MHz": 0.789}, "O6": {"Vzz_1e21_V_per_m2": 4.13, "asymmetry": 0.19, "isotope": "17O", "quadrupole_coupling_size_MHz": 2.56, "highest_NQR_line_MHz": 0.762}}}, "ground_state": {"method": "r²SCAN", "program": "dft", "energy_above_hull_meV_per_atom": 0, "magnetic_order": "none"}, "notes_on_the_results": {"notes": ["Where the asymmetry is near 1, Vzz's sign and axis say little."]}, "run_times": {"this_property": ["r²SCAN single point with electric field gradients (36 atoms, 96 k-points): 8 s on 16 vCPUs (AMD EPYC)."]}}